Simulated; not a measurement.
{"formula": "KMnP", "space_group": "P4/nmm", "property": "band gap and magnetic moments under pressure", "method": {"name": "r²SCAN+rVV10, from cells of slightly less and more volume with the shape and atoms relaxed, at 0 K", "program": "dft", "known_error": "In our tests of r²SCAN on nine mostly stiff crystals without moments, the gap's dE/d ln V was on average 1.0 eV from the measured one and its dE/dP 7 meV per GPa, though a soft crystal's error per GPa can be many times that, and those tests say nothing of a magnet's slopes."}, "notes": ["The remaining notes are on the crystal's structure and ground state.", "Without a U, the gap in r²SCAN+rVV10 of a compound with moments on an open d shell can be several times too narrow.", "r²SCAN+rVV10 can choose the wrong magnetic order, or give one to a crystal that really has none."], "caution": "Some of these results are doubtful; see the notes after them.", "structure": {"origin_choice": 2, "cell": {"a": 4.192, "c": 7.607}, "sites": [["K", "2c", 0.25, 0.25, 0.3561], ["Mn", "2a", 0.75, 0.25, 0], ["P", "2c", 0.25, 0.25, 0.8235]], "relaxed_in": "r²SCAN+rVV10", "starting_structure": "a calculated one from the Materials Project"}, "values": {"gap_slope_with_pressure_meV_per_GPa": -48.7, "gap_slope_with_log_volume_eV": 1.64, "least_direct_gap_slope_with_log_volume_eV": null, "log_moment_slope_with_log_volume": 0.24, "hydrostatic_bulk_modulus_GPa": 33.8}, "ground_state": {"method": "r²SCAN+rVV10", "program": "dft", "energy_above_hull_meV_per_atom": 0, "band_gap_eV": 1.2, "magnetic_order": "antiferromagnetic"}, "notes_on_the_results": {"notes": ["With 2% less and more volume (steps of 0.02 in ln V), and the shape and atoms relaxed, in the same magnetic order, the pressure changes by +0.72 and −0.63 GPa, which is a bulk modulus of 33.8 GPa. Each 1% of volume changes a by 0.24% and c by 0.52%.", "The r²SCAN+rVV10 gap changes by −33 meV when squeezed and by +33 meV when stretched, so dE/d ln V is 1.64 eV and dE/dP is −48.7 meV per GPa.", "The least direct gap changes by +24 meV when squeezed and by −35 meV when stretched. Those make no single slope. The squeezed side alone gives a dE/d ln V of −1.22 eV and the stretched side −1.77, and neither counts as a result.", "The integral of the spin density's size, which is 1.47 μB per atom, changes by −0.50% when squeezed and by +0.46% when stretched, so d ln m/d ln V is 0.24.", "The remaining notes are on the crystal's structure and ground state.", "The crystal's relaxation moved far from the starting structure.", "The crystal's strongest bonds, judged by their lengths, formed layers before its relaxation, and now form a three-dimensional network."]}, "run_times": {"this_property": ["r²SCAN+rVV10 relaxation in a fixed cell, 7 runs (12 atoms, 243 k-points, spin-polarised): from 10 s to 15 s (both of those: 3 steps) on 16 vCPUs (AMD EPYC), summing to 83 s.", "r²SCAN+rVV10 single point with band energies, 3 runs (12 atoms, 243 k-points, spin-polarised): from 10 s (bands at 29 k-points) to 11 s (bands at 31 k-points) on 16 vCPUs (AMD EPYC), summing to 31 s.", "Together these used 30 vCPU-minutes."]}}